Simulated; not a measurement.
{"formula": "Ag3MnBr2F6", "space_group": "C2/m", "property": "magnetic ground state among collinear orders", "method": {"name": "r²SCAN+U (U = 1.7 eV on Mn)", "program": "dft", "known_error": "On oxides and halides with a U in our tests, it told rightly whether a magnet has a net moment or is an antiferromagnet in 158 of 184, missed measured ordered moments by 0.3 μB on average, and gave an order to 10 of 11 that really have none. Its competing phases and elements may have used any of our builds. Put on one zero, their energies agreed within 0.13 meV per atom in nine of ten, but about one magnetic run in fifty ended in another state."}, "notes": ["The moments are spins alone, and a site's is that within a sphere whose radius is about 0.4 of its atom's shortest bond.", "A label such as Ag1 counts that element's sites, in the structure's order.", "The polarisation is averaged over about 0.1 eV.", "Moments that are too large can reverse the polarisation's sign, as they do in iron."], "caution": "Some of these results are doubtful; see the notes after them.", "structure": {"cell": {"a": 12.908, "b": 6.331, "c": 4.901, "beta": 91.59}, "sites": [["Ag", "2a", 0, 0, 0], ["Ag", "4f", 0.25, 0.25, 0.5], ["Mn", "2d", 0, 0.5, 0.5], ["Br", "4i", 0.1936, 0, 0.8842], ["F", "4i", 0.383, 0, 0.2886], ["F", "8j", 0.0588, 0.2932, 0.2951]], "relaxed_in": "r²SCAN+U (U = 1.7 eV on Mn)", "starting_structure": "a calculated one from the Alexandria database"}, "values": {"magnetic_order": "ferromagnetic", "kind_of_order_is_decided_in_this_method": false, "net_moment_μB_per_formula_unit": 2.25, "magnetisation_T": 0.13, "site_moments_μB": {"Ag1": -0.22, "Ag2": -0.08, "Mn": 2.52, "Br": -0.11}, "spin_polarisation_at_fermi_level_percent": 52, "list_of_orders": [{"order": "parallel spins", "energy_meV_per_magnetic_atom": 0}, {"order": "spins opposed in all of the Mn–Mn pairs at 4.90 Å and half at 7.19 Å", "energy_meV_per_magnetic_atom": 3.7}, {"order": "spins opposed in none of the Mn–Mn pairs at 4.90 Å and all at 7.19 Å", "energy_meV_per_magnetic_atom": 9.3}, {"order": "spins opposed in all of the Mn–Mn pairs at 4.90 Å and none at 7.19 Å", "energy_meV_per_magnetic_atom": 14.0}]}, "ground_state": {"method": "r²SCAN+U", "program": "dft", "energy_above_hull_meV_per_atom": 9}, "notes_on_the_results": {"notes": ["By their coarse meshes of k-points, the list's energies can be several meV off.", "The magnetic order is undecided, since the lowest states are too close to rank with confidence. One of them has opposed spins and no net moment, and the values are for another.", "This is the lowest state found from 19 collinear starts. The list's distances and energies, per Mn, are from rougher runs with fewer k-points, on the structure relaxed from parallel spins. With the full k-points, and relaxed only where that promised a gain, the best other state lies 1.8 meV per Mn higher. The list leaves out further states, from +13.5 up.", "The electrons with a U may settle in several states, and this is the lowest that a search found in this cell. A run that starts from free atoms' orbitals, with high parallel spins, ends instead in another metallic state. That lies 2 meV per atom above the lowest state that a search of the orbitals finds, with both on a starting guess that a learned potential had relaxed and DFT hadn't.", "The ground state's Fermi level lies about 0.5 eV below a gap of about 1.4 eV, with 1 hole between them for every 12 atoms. It isn't a half-metal: the minority spin has a gap of 2.45 eV, but the Fermi level lies 0.21 eV below it.", "The crystal comes out as a metal with its U, which suits insulators: a U favours moments, and an order of charges or orbitals that would open a gap can be missed."]}}